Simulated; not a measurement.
{"material": "amorphous B₆₆Ba₁₇Si₁₇ oxide", "nominal_atomic_percent": {"B": 26.4, "Ba": 6.8, "O": 60.0, "Si": 6.8}, "how_its_cells_were_made": "The learned potential PET-MAD-S 1.6 cooled 6 melts of about 99 atoms (starting temperature 2900 to 3700 K) at 78 to 100 K/ps, with its pressure corrected to DFT's, to 45% of their starting temperature, and then to 300 K in a few ps. VASP, in r²SCAN+rVV10 without spin, then relaxed each glass's atoms and volume at 0 K. Springs kept the hot anions from pairing. So fast a quench leaves more disorder than a real glass has, and the composition may really crystallise or unmix.", "cell": "Number 4 of 6. One cell's values scatter about the glass's.", "atoms_in_the_cell": {"B": 26, "Ba": 7, "O": 60, "Si": 7}, "structure": {"method": "A learned potential's quench, last relaxed in r²SCAN+rVV10 by our DFT code.", "cubic_cell_side_angstrom": 10.752, "positions_angstrom": {"B": [[7.67, 7.12, 0.36], [8.08, 5.53, 7.72], [3.9, 3.78, 10.62], [5.45, 7.77, 10.43], [6.42, 0.76, 4.05], [2.16, 2.38, 1.08], [1.73, 0.42, 2.88], [0.96, 3.72, 7.04], [2.18, 4.73, 9.03], [3.53, 7.87, 5.86], [7.65, 2.52, 8.82], [8.27, 6.75, 2.78], [10.27, 6.03, 3.99], [7.24, 2.65, 2.49], [2.42, 5.65, 0.53], [2.67, 1.79, 7.06], [8.67, 4.42, 3.36], [6.48, 3.39, 0.15], [2.7, 0.2, 9.07], [0.63, 1.18, 10.25], [7.2, 7.68, 8.74], [9.22, 3.99, 7.46], [3.14, 8.93, 10.36], [2.32, 3.63, 3.14], [3.15, 9.23, 3.92], [8.15, 8.4, 6.6]], "Ba": [[5.08, 5.78, 2.87], [5.14, 4.34, 7.49], [5.64, 10.64, 7.02], [9.63, 1.35, 5.85], [10.11, 4.0, 10.59], [10.28, 9.2, 9.8], [4.65, 0.33, 1.48]], "O": [[4.27, 8.18, 0.19], [2.16, 1.07, 1.8], [3.2, 6.66, 5.32], [0.48, 9.04, 4.99], [6.29, 7.07, 0.57], [8.34, 3.1, 3.19], [3.56, 2.62, 0.69], [10.1, 0.91, 10.43], [1.42, 2.23, 6.97], [10.41, 9.95, 7.31], [9.23, 5.23, 8.4], [9.47, 7.01, 3.54], [5.88, 8.09, 9.19], [5.06, 3.9, 4.73], [9.96, 4.7, 3.74], [3.63, 10.17, 9.72], [6.63, 1.93, 8.24], [3.66, 8.06, 7.2], [7.71, 8.74, 7.86], [3.64, 5.05, 0.68], [7.23, 7.7, 3.14], [0.46, 8.6, 2.37], [1.08, 7.65, 7.22], [8.9, 2.77, 8.22], [5.36, 3.77, 10.29], [3.24, 3.81, 9.35], [2.87, 2.58, 3.83], [2.84, 5.85, 8.25], [2.71, 10.46, 3.59], [1.66, 3.44, 1.98], [1.6, 5.37, 10.25], [1.25, 2.32, 10.72], [7.95, 4.52, 6.78], [2.51, 4.91, 3.61], [3.04, 8.18, 3.06], [3.76, 2.24, 6.31], [8.12, 7.53, 9.89], [6.28, 10.06, 3.54], [2.28, 9.23, 0.75], [7.77, 5.4, 3.08], [1.06, 4.16, 8.37], [1.87, 4.44, 6.12], [6.63, 3.45, 1.52], [3.13, 0.78, 7.91], [8.56, 6.82, 1.32], [7.09, 6.43, 7.97], [3.78, 9.01, 5.12], [10.32, 3.78, 6.6], [1.94, 6.6, 1.42], [7.59, 3.02, 10.16], [0.65, 6.35, 4.67], [8.99, 9.68, 3.63], [2.28, 8.19, 9.44], [5.0, 1.18, 4.3], [9.34, 7.76, 6.38], [0.42, 0.27, 3.29], [6.75, 1.44, 2.72], [7.34, 8.78, 5.57], [7.26, 0.87, 5.13], [1.43, 0.29, 9.51]], "Si": [[7.49, 9.08, 3.95], [10.73, 8.63, 6.5], [1.92, 8.12, 1.85], [10.59, 9.49, 3.57], [2.44, 7.38, 8.08], [4.24, 2.54, 4.75], [2.01, 5.55, 5.02]]}}, "density": {"method": "The volume that VASP's r²SCAN+rVV10 gave after the learned potential's quench.", "known_error": "It was 4% from the measured density (root mean square) in 45 oxide glasses and dense films.", "g_per_cm3": 3.2}, "thermal_conductivity": {"method": "Calculated by the harmonic theory of Allen and Feldman, in r²SCAN+rVV10 without spin, by our plane-wave PAW DFT code. That relaxed the cell's atoms again at its volume, to 0.003 eV/Å, and found its force constants by perturbation theory, at 500 eV and Γ. They were interpolated to 4×4×4 wavevectors, with the long-ranged forces of the Born charges. A mode's diffusivity sums its couplings to the others by the heat flux, and we gave that sum's delta function a Gaussian's standard deviation of 1.8 meV, which is four spacings of the lower half of the modes. The modes have Bose–Einstein statistics, and the structure is frozen at every temperature. Anharmonicity, the long free paths of sound waves, any electrons' heat and a film's interfaces are left out.", "known_error": "It usually reads low, and it failed its check on films. For about 55 bulk oxide glasses at room temperature, it gave a median 0.8 of the measured value, and 0.65 to 1.1 for eight in ten. About a quarter of those were measured as diffusivities, which we multiplied by our own heat capacities. For 19 oxide and nitride films the median was 0.8 too, but that range was 0.5 to 1.6, and it predicted the changes between one laboratory's films no better than assuming none. In–Zn and In–Ga–Zn oxides read 0.45 to 0.75, and no oxide of Hf or Zr could be checked. Other temperatures are nearly unchecked, and the cold values can be much lower still, as Si₃N₄'s was at 100 K.", "at_300_k_w_per_m_k": 0.674, "along_x_y_and_z_at_300_k_w_per_m_k": [0.621, 0.644, 0.757], "by_temperature_w_per_m_k": {"100 K": 0.329, "150 K": 0.449, "200 K": 0.541, "250 K": 0.614, "300 K": 0.674, "400 K": 0.763, "500 K": 0.824, "600 K": 0.866}}, "dielectric_response": {"method": "Perturbation theory in r²SCAN+rVV10 by our DFT code, on a shifted 2×2×2 mesh, with the ions' part from the harmonic modes at Γ. One soft mode can dominate that part in a cell.", "known_error": "These weren't themselves checked against measurements. In 356 oxide cells both constants were a median 2% above those of a method in VASP, whose static constant erred by about 25% against measured oxides. That one was 1.6 to 1.8 times too high for five of nine films with much La or Zr, and only 0.4 to 0.6 of the four highest measured constants, those of Nb₂O₅, SrTa₂O₆, LaLuO₃ and a bismuth borate.", "electronic_dielectric_constant": 2.56, "static_dielectric_constant": 7.32, "mean_born_charges_e": {"B": 2.28, "Ba": 2.64, "O": -1.68, "Si": 3.28}}, "run_times": ["r²SCAN+rVV10 relaxation, perturbation theory with a field and Allen–Feldman sums in our DFT code (100 atoms): 516 s on 16 vCPUs (AMD EPYC)."]}